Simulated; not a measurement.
{"formula": "RbAsO2", "space_group": "Pbcm", "property": "Seebeck coefficient against doping and temperature", "of": {"carriers": "holes"}, "method": {"name": "Boltzmann equation at a constant relaxation time, on HSE06's bands with spin–orbit coupling, as our own script fitted them to its levels and r²SCAN's", "program": "The DFT code and BoltzTraP2 26.3.1", "known_error": "In our only tests with gaps over 1 eV in r²SCAN, on three oxides and TiCoSb, whose gaps reach 2.2 eV, it fell short of all 14 measured coefficients, typically by a third."}, "notes": ["BoltzTraP2 interpolated the bands from 293 k-points that symmetry leaves distinct, and misses further points near the edges by about 1 meV.", "Each mass is that of one parabolic band with as many holes and the same conductivity or Seebeck coefficient.", "The values without an axis are for grains of all orientations side by side.", "While one sign of carrier conducts, the coefficient depends on how the relaxation time changes with energy, and not on its length. The second set of values has scattering in proportion to the density of states, which in doped crystals missed measurements by more, nearly always falling short, and sometimes had the wrong sign.", "Doping only moves the Fermi level in the static crystal's bands, which is crude at 10²¹ per cm³. Phonon drag and polarons are left out, and whether the crystal can be so doped or so heated isn't calculated.", "The remaining notes are on the crystal's structure and ground state.", "The gap in r²SCAN is typically 20 to 30% too narrow, by our tests."], "caution": "Some of these results are doubtful; see the notes after them.", "structure": {"cell": {"a": 7.433, "b": 7.807, "c": 5.486}, "sites": [["Rb", "4d", 0.139, 0.1011, 0.25], ["As", "4d", 0.3494, 0.6357, 0.25], ["O", "4c", 0.7688, 0.25, 0], ["O", "4d", 0.2236, 0.4558, 0.25]], "relaxed_in": "r²SCAN", "starting_structure": "a measured one from the Crystallography Open Database"}, "values": {"net_doping_per_cm3": [1e+18, 1e+19, 1e+20, 1e+21], "seebeck_coefficient_microvolt_per_K": {"300 K": [733, 535, 338, 153], "600 K": [808, 609, 411, 215], "900 K": [839, 641, 442, 244]}, "seebeck_coefficient_with_scattering_by_density_of_states_microvolt_per_K": {"300 K": [674, 476, 280, 99], "600 K": [763, 565, 367, 176], "900 K": [825, 627, 429, 237]}, "seebeck_coefficient_by_axis_microvolt_per_K": {"a": {"300 K": [728, 530, 333, 146], "600 K": [797, 598, 400, 203], "900 K": [827, 629, 430, 231]}, "b": {"300 K": [755, 557, 360, 177], "600 K": [829, 631, 433, 236], "900 K": [850, 651, 453, 253]}, "c": {"300 K": [729, 531, 334, 149], "600 K": [810, 612, 414, 220], "900 K": [849, 650, 452, 255]}}, "conductivity_over_relaxation_time_1e18_per_ohm_m_s": {"300 K": [0.0066, 0.066, 0.65, 5.8], "600 K": [0.0045, 0.045, 0.45, 4.1], "900 K": [0.0033, 0.033, 0.33, 3.1]}, "conductivity_over_relaxation_time_by_axis_1e18_per_ohm_m_s": {"a": {"300 K": [0.01, 0.1, 1.0, 8.9], "600 K": [0.0066, 0.066, 0.65, 5.9], "900 K": [0.0046, 0.046, 0.45, 4.2]}, "b": {"300 K": [0.0033, 0.033, 0.33, 3.2], "600 K": [0.0028, 0.028, 0.28, 2.7], "900 K": [0.0022, 0.022, 0.22, 2.1]}, "c": {"300 K": [0.0062, 0.061, 0.61, 5.4], "600 K": [0.0041, 0.041, 0.41, 3.8], "900 K": [0.0031, 0.031, 0.31, 3.0]}}, "fermi_level_below_the_valence_band_top_eV": {"300 K": [-0.16, -0.1, -0.04, 0.03], "600 K": [-0.38, -0.26, -0.14, -0.02], "900 K": [-0.62, -0.44, -0.27, -0.08]}, "conductivity_mass_in_electron_masses": {"300 K": [4.3, 4.3, 4.3, 4.8], "600 K": [6.3, 6.3, 6.3, 6.8], "900 K": [8.5, 8.5, 8.6, 9.1]}, "seebeck_mass_in_electron_masses": {"300 K": [6.4, 6.4, 6.4, 6.3], "600 K": [5.7, 5.7, 5.7, 5.5], "900 K": [4.8, 4.8, 4.8, 4.6]}, "highest_power_factor_over_relaxation_time_1e10_W_per_m_K2_s": {"300 K": 14, "600 K": 19, "900 K": 18}, "doping_at_that_power_factor_per_cm3": {"300 K": 8e+20, "600 K": 1e+21, "900 K": 1e+21}, "seebeck_coefficient_at_that_power_factor_microvolt_per_K": {"300 K": 167, "600 K": 215, "900 K": 244}, "gap_of_these_bands_eV": 5.17}, "ground_state": {"method": "r²SCAN", "program": "dft", "energy_above_hull_meV_per_atom": 0, "magnetic_order": "none"}, "notes_on_the_results": {"notes": ["The bands are r²SCAN's, corrected by a fit to HSE06's own levels at 38 k-points. Near the edges the fit misses a point that is left out of it by about 4 meV, on average.", "The bands have a gap of 5.17 eV, against a gap of 4.31 eV in r²SCAN with spin–orbit coupling.", "Within 0.3 eV of their top, the valence bands have maxima at the zone-boundary point k = (0.5, 0, 0.5) (one valley, shared by 2 bands) and at the zone-boundary point k = (0.5, 0.5, 0.5) (one valley, 0.10 eV lower). Here k is in the reciprocal axes of the conventional cell. Valleys with a barrier of under 15 meV between them count as one.", "The highest power factor is sought among the dopings of 10¹⁷ to 10²¹ per cm³ that give the coefficient the carriers' own sign, and leave the Fermi level within 0.5 eV of the gap. At 600 and 900 K it is still rising at one of those limits."]}, "run_times": {"this_property": ["r²SCAN+SOC single point with band energies, 7 runs (16 atoms, 45 k-points): from 8 s (bands at 14 k-points) to 35 s (bands at 71 k-points) on 16 vCPUs, summing to 2.5 min.", "Gaussian-process model of a hybrid's correction to the bands, 3 runs: 2 s each on 4 vCPUs (AMD EPYC), summing to 6 s.", "HSE06+SOC single point with band energies, 4 runs (16 atoms, 3×3×3 k-mesh, light settings): from 58 s (bands at 6 k-points) to 85 s (bands at 9 k-points) on 32 vCPUs (Intel Xeon), summing to 4.9 min.", "BoltzTraP2, band interpolation and Boltzmann transport (16 atoms, 12 bands, 293 irreducible k-points): 5 s on 4 vCPUs (AMD EPYC).", "BoltzTraP2, band interpolation and search for valleys (16 atoms, 12 bands, 293 irreducible k-points): 2 s on 4 vCPUs (AMD EPYC).", "Together these used 3.3 vCPU-hours."]}}